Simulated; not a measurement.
{"formula": "BiScOsO6", "space_group": "P-31c", "property": "Bader charges", "method": {"name": "r²SCAN, with Bader's analysis of the density", "program": "our DFT code", "known_error": "In our tests on over 100 crystals, our DFT code's and VASP's mean charges of an element differed by 0.01 e in the median, and by about 0.3 e at most, in perchlorates, where our DFT code's match a calculation with all the electrons."}, "notes": ["A Bader charge is not an oxidation state: in a salt it's usually smaller, and in an alloy it also counts how the atoms share the space.", "Our own script averages the atoms' charges, and gives any maximum of the density on a bond between two like atoms of a non-metal or metalloid to those atoms.", "Electrons between the atoms, as in an electride, count as an atom's unless the density has a maximum there.", "The values leave out spin–orbit coupling.", "The remaining notes are on the crystal's structure and ground state.", "Without a U, r²SCAN can turn an insulating oxide or halide with moments into a metal.", "The magnetic orders were compared without spin–orbit coupling, which is strong on Os, and can change which is lowest.", "r²SCAN can give a metal moments that are too large, or that the real one lacks, and can choose the wrong order."], "caution": "The crystal's structure or ground state is in some doubt; see the notes after the results.", "structure": {"cell": {"a": 5.288, "c": 9.726}, "sites": [["Bi", "2b", 0, 0, 0], ["Sc", "2c", "1/3", "2/3", 0.25], ["Os", "2d", "2/3", "1/3", 0.25], ["O", "12i", 0.0235, 0.3743, 0.639]], "relaxed_in": "r²SCAN", "starting_structure": "a calculated one from the Alexandria database"}, "values": {"mean_charges_e": {"Bi": 2.12, "Sc": 2.11, "Os": 2.52, "O": -1.12}, "mean_basin_volumes_Å3": {"Bi": 17.5, "Sc": 8.3, "Os": 10.2, "O": 13.6}}, "ground_state": {"method": "r²SCAN", "program": "our DFT code", "energy_above_hull_meV_per_atom": 46, "magnetic_order": "ferromagnetic"}, "notes_on_the_results": {"notes": ["The remaining notes are on the crystal's structure and ground state.", "The Os ions lie on a symmetry axis and, by a rough count from the net moment, may have their d level partly filled. Uniform strains that split it led to no clearly lower state, but no run started from a Jahn–Teller distortion that alternates from ion to ion. So r²SCAN could have missed a gap that needs such a distortion, or an order of the orbitals or charges."]}, "run_times": {"this_property": ["Our DFT code, r²SCAN single point with Bader charges (18 atoms, 500 k-points, spin-polarised): 40 s on 16 vCPUs (Intel Xeon)."]}}